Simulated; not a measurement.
{"formula": "BaMnSiSe4", "space_group": "P2_1/m", "property": "Bader charges", "method": {"name": "r²SCAN+rVV10, with Bader's analysis of the density", "program": "our DFT code", "known_error": "In our tests on over 100 crystals, our DFT code's and VASP's mean charges of an element differed by 0.01 e in the median, and by about 0.3 e at most, in perchlorates, where our DFT code's match a calculation with all the electrons."}, "notes": ["Sites are numbered by element in the order of the structure's list, and are given only where an element's atoms differ by 0.05 e or more.", "A Bader charge is not an oxidation state: in a salt it's usually smaller, and in an alloy it also counts how the atoms share the space.", "Our own script averages the atoms' charges, and gives any maximum of the density on a bond between two like atoms of a non-metal or metalloid to those atoms.", "The remaining notes are on the crystal's structure and ground state.", "Without a U, the gap in r²SCAN+rVV10 of a compound with moments on an open d shell can be several times too narrow.", "r²SCAN+rVV10 can choose the wrong magnetic order, or give one to a crystal that really has none."], "structure": {"cell": {"a": 6.25, "b": 7.084, "c": 8.663, "beta": 105.61}, "sites": [["Ba", "2e", 0.2371, 0.25, 0.0638], ["Mn", "2e", 0.1671, 0.25, 0.5134], ["Si", "2e", 0.7814, 0.25, 0.6826], ["Se", "2e", 0.5327, 0.25, 0.4423], ["Se", "2e", 0.6613, 0.25, 0.9049], ["Se", "4f", 0.034, 0.0071, 0.7115]], "relaxed_in": "r²SCAN+rVV10", "starting_structure": "a calculated one from the Alexandria database"}, "values": {"mean_charges_e": {"Ba": 1.49, "Mn": 1.18, "Si": 2.24, "Se": -1.23}, "charges_of_unlike_sites_e": {"Se1": -1.2, "Se2": -1.31, "Se3": -1.2}, "mean_basin_volumes_Å3": {"Ba": 27.8, "Mn": 13.9, "Si": 7.9, "Se": 33.8}}, "ground_state": {"method": "r²SCAN+rVV10", "program": "our DFT code", "energy_above_hull_meV_per_atom": 69, "magnetic_order": "antiferromagnetic"}, "run_times": {"this_property": ["Our DFT code, r²SCAN+rVV10 single point with Bader charges (28 atoms, 60 k-points, spin-polarised): 2.3 min on 16 vCPUs (Intel Xeon)."]}}